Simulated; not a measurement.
{"formula": "LaY2PdPt2Sn3", "space_group": "Amm2", "property": "relaxed structure and formation energy", "method": {"name": "r²SCAN", "program": "our DFT code", "known_error": "On alloys and other crystals with few anions or none in our tests, it missed measured formation enthalpies by 0.05 eV per atom and volumes by 1.5% on average. Its competing phases and elements may have used any of our builds. Put on one zero, their energies agreed within 0.13 meV per atom in nine of ten, but about one magnetic run in fifty ended in another state."}, "notes": ["A learned potential took the relaxation's first steps, and DFT finished it. No distortion of lower symmetry was looked for, except any that an order of spins or orbitals brings, so the crystal may be unstable against one.", "The values with spin–orbit coupling rest on a further run, with no atom moved. All the others leave it out. In our tests on six compounds, our DFT code and VASP differed by 0.01 eV per atom on average in the coupling's effect on the formation energy.", "The hull is built from a list of measured and predicted phases of these elements, in the same method. Most of those were relaxed by a learned potential and then loosely by DFT, which in a few left the potential's cell as it was.", "In our tests the cohesive energies of 22 transition metals missed by 0.4 eV per atom on average, and a compound carries its elements' errors in proportion.", "The states at the Fermi level are averaged over about 0.1 eV.", "A label such as Sn1 counts that element's sites, in the structure's order.", "Our list of phases has no other structure of this formula, so none was compared.", "r²SCAN puts grey tin, the reference for Sn, about 0.1 eV per atom too far below white tin, the metal (against the real difference in Mehl et al., arXiv:2010.07168). So a metal's formation energy can be about 0.1 eV too high for each Sn atom, as our fit to measured intermetallics also finds, with a wide scatter. That changes its energy above the hull only where elemental Sn is a competing phase."], "structure": {"cell": {"a": 4.087, "b": 13.117, "c": 7.542}, "sites": [["La", "2a", 0, 0, 0], ["Y", "4d", 0, 0.2052, 0.3825], ["Pd", "2a", 0, 0, 0.5808], ["Pt", "4e", 0.5, 0.1704, 0.0864], ["Sn", "2b", 0.5, 0, 0.3355], ["Sn", "4e", 0.5, 0.129, 0.7099]], "relaxed_in": "r²SCAN", "before_relaxation": {"source": "a calculated one from the Open Quantum Materials Database", "space_group": "Amm2", "cell": {"a": 4.09, "b": 13.199, "c": 7.581}, "sites": [["La", "2a", 0, 0, 0], ["Y", "4d", 0, 0.2038, 0.3855], ["Pd", "2a", 0, 0, 0.584], ["Pt", "4e", 0.5, 0.1696, 0.0891], ["Sn", "2b", 0.5, 0, 0.3367], ["Sn", "4e", 0.5, 0.13, 0.713]]}}, "values": {"formation_energy_eV_per_atom": -1.102, "energy_above_hull_meV_per_atom": 15, "cohesive_energy_eV_per_atom": 5.26, "band_gap_eV": 0.0, "states_at_fermi_level_per_eV_per_atom": 0.31, "unenhanced_sommerfeld_coefficient_mJ_per_K2_per_mol_of_atoms": 0.72, "density_g_per_cm3": 9.61, "volume_Å3_per_atom": 22.46, "magnetic_order": "none", "formation_energy_with_spin_orbit_eV_per_atom": -1.089, "band_gap_with_spin_orbit_eV": 0.0, "states_at_fermi_level_with_spin_orbit_per_eV_per_atom": 0.31, "dimensions_of_bonding": 3, "is_polar": true, "nearest_neighbours_Å": {"Pd–Sn": 2.76, "Pt–Sn": 2.79, "Y–Pt": 3.03, "La–Pt": 3.1}, "neighbours": {"La": "4 Pt at 3.10 Å, 1 Pd at 3.16 Å and 6 Sn (2 at 3.25 and 4 at 3.44 Å)", "Y": "4 Pt (2 at 3.03 and 2 at 3.06 Å), 1 Pd at 3.08 Å and 6 Sn (2 at 3.26, 2 at 3.36 and 2 at 3.40 Å)", "Pd": "6 Sn (2 at 2.76 and 4 at 2.83 Å), 2 Y at 3.08 Å and 1 La at 3.16 Å", "Pt": "3 Sn (1 at 2.79, 1 at 2.89 and 1 at 2.92 Å), 4 Y (2 at 3.03 and 2 at 3.06 Å) and 2 La at 3.10 Å", "Sn1": "2 Pd at 2.76 Å, 2 Pt at 2.92 Å, 2 La at 3.25 Å, 2 Sn at 3.29 Å and 4 Y at 3.40 Å", "Sn2": "2 Pt at 2.79 and 2.89 Å, 2 Pd at 2.83 Å, 4 Y (2 at 3.26 and 2 at 3.36 Å), 2 Sn at 3.29 and 3.38 Å and 2 La at 3.44 Å"}, "shortest_distances_of_other_pairs_Å": {"La–Y": 3.95, "Y–Y": 3.95}, "lowest_mixture_of_other_formulas": [{"formula": "Y3PdPt2Sn3", "space_group": "P-62m", "share_of_atoms": 0.667, "formation_energy_eV_per_atom": -1.12, "structure_is_from": "OQMD"}, {"formula": "La3PdPt2Sn3", "space_group": "P-62m", "share_of_atoms": 0.333, "formation_energy_eV_per_atom": -1.11, "structure_is_from": "OQMD"}], "energy_above_that_mixture_meV_per_atom": 15}, "notes_on_the_results": {"notes": ["The formation energy is relative to double hcp La, hcp Y (ferromagnetic in r²SCAN, unlike the real metal; the moments lower that metal by about 40 meV per Y atom), fcc Pd (ferromagnetic in r²SCAN, unlike the real metal; the moments lower that metal by about 10 meV per Pd atom), fcc Pt and grey Sn.", "No lower state came from starting with parallel or opposed spins."]}, "run_times": {"relaxation_and_ground_state": ["The learned potential PET-MAD, first guess at the structure, which DFT may not use (9 atoms): 9 s on 4 vCPUs (AMD EPYC).", "Our DFT code, r²SCAN single point, 7 runs (9 atoms): from 15 s (168 k-points, light settings) to 37 s (480 k-points) on 4 vCPUs (AMD EPYC), summing to 2.8 min.", "Our DFT code, r²SCAN single point, 5 runs (spin-polarised, light settings): from 13 s (9 atoms, 168 k-points) to 27 s (18 atoms, 96 k-points) on 16 vCPUs (AMD EPYC), summing to 1.9 min.", "Our DFT code, r²SCAN relaxation (9 atoms, 180 k-points, 5 steps): 16 s on 16 vCPUs (AMD EPYC).", "Our DFT code, r²SCAN single point with band energies (9 atoms, 224 k-points, bands at 197 k-points): 19 s on 16 vCPUs (AMD EPYC).", "Our DFT code, r²SCAN single point with density of states (9 atoms, 96 k-points, 768-point k-mesh for the density of states): 16 s on 16 vCPUs (AMD EPYC).", "Our DFT code, r²SCAN+SOC single point with density of states (9 atoms, 96 k-points, 768-point k-mesh for the density of states): 41 s on 16 vCPUs (AMD EPYC).", "Together these used 67 vCPU-minutes."]}}